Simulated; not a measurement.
{"formula": "Rb4SiTe4", "space_group": "P4_2/nmc", "property": "spin–orbit splittings at the band edges", "method": {"name": "r²SCAN with spin–orbit coupling", "program": "dft", "known_error": "In our tests on 11 semiconductors with no atom heavier than tellurium, r²SCAN's split-off energies were typically 5% under the measured ones (in Carrier and Wei, arXiv:cond-mat/0403409), while its gaps are usually too narrow, and its spin splittings have had only one test against measurement (Sakano et al., arXiv:1205.3005)."}, "notes": ["The bands, and so the gap, were made self-consistent with spin–orbit coupling, with no atom moved.", "The crystal has an inversion, which with time reversal keeps every level twofold, so no band's spins are split.", "Coordinates of k are in the reciprocal axes of the conventional cell.", "The remaining notes are on the crystal's structure and ground state.", "The gap in r²SCAN+rVV10 is typically 20 to 30% too narrow, by our tests.", "With spin–orbit coupling a gap in r²SCAN+rVV10 is usually too narrow, so it needn't be nearer the real one than the gap without."], "caution": "Some of these results are doubtful; see the notes after them.", "structure": {"origin_choice": 2, "cell": {"a": 10.085, "c": 7.509}, "sites": [["Rb", "8g", 0.25, 0.0218, 0.5808], ["Si", "2a", 0.75, 0.25, 0.75], ["Te", "8g", 0.25, 0.5394, 0.0667]], "relaxed_in": "r²SCAN+rVV10", "starting_structure": "a calculated one from the Alexandria database"}, "values": {"r²SCAN_gap_without_the_coupling_eV": 2.01, "r²SCAN_gap_with_the_coupling_eV": 1.9, "valence_top_at": "Γ", "conduction_bottom_at": "near k = (0, 0, 0.33)", "valence_spin_splitting_meV": 0, "valence_spin_splitting_coefficient_α_eV_Å": 0, "conduction_spin_splitting_meV": 0, "conduction_spin_splitting_coefficient_α_eV_Å": 0}, "ground_state": {"method": "r²SCAN+rVV10", "program": "dft", "energy_above_hull_meV_per_atom": 19, "magnetic_order": "none"}, "notes_on_the_results": {"notes": ["Without the coupling, the valence edge at Γ has three levels within 8.6 meV. With it, the second pair of levels there lies 5.8 meV lower than the first, and the third 168 meV lower. The closest fit to one threefold level has a split-off energy of 165 meV. That doesn't count as a value, since without the coupling another level lies only 119 meV beyond them, and may be among those pairs.", "Without the coupling, the conduction edge isn't a threefold level that lies clear of the other bands, so it gets no split-off energy.", "The remaining notes are on the crystal's structure and ground state.", "The crystal lies 19 meV per atom above another structure of this formula, one built by analogy with a form of Cs₄SiTe₄, in space group P-43n."]}, "run_times": {"this_property": ["r²SCAN single point, 2 runs (18 atoms): 20 s (3×3×3 k-mesh) and 20 s (54 k-points) on 4 vCPUs (Intel Xeon).", "r²SCAN single point with band energies, 2 runs (18 atoms, 3×3×3 k-mesh): 8 s (bands at 24 k-points) and 12 s (bands at 32 k-points) on 16 vCPUs (AMD EPYC).", "r²SCAN+SOC single point with band energies (18 atoms, 3×3×3 k-mesh, with a search for the band edges over many further k-points): 17 s on 16 vCPUs (AMD EPYC).", "Together these used 13 vCPU-minutes."]}}